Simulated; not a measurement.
{"material": "Os(0001) on Pd₂Si(10−11) (Fe₂P structure)", "family": "metal films on silicides and a germanide", "design": {"metal": "Os(0001)", "substrate": "Pd2Si(10-11)"}, "interface": "Os(0001) on Pd₂Si(10−11) (Fe₂P structure)", "metal_structure": "hcp", "model": "A clean film on a clean face, at 0 K. It is strained to a common cell with at least six of its atoms to a layer, and never to a smaller one or a multiple of that, even where the two lattices match, so it usually meets the face at many different sites. The work of adhesion is the work to part them, or twice the metal's surface energy if that is less. The contact angle follows from it by the Young–Dupré equation.", "method": "r²SCAN+rVV10 with PAW at 450 eV, in the DFT code. The learned potential PET-MAD searched for the face's reconstruction and the film's placing, and DFT relaxed the lowest that it found, with the ceramic's lower half held and the film's outer layers rigid. There is no dipole correction. Each material's crystal and surface energy, and an insulator's band edges, were calculated once beforehand, and aren't among this design's timed runs.", "check_against_measurements": {"summary": "No measurement of wetting was found for these crystals, so the values are unchecked. On insulating oxides and halides, the same method's changes were 0.73 J/m² off, against 0.84 for predicting none.", "properties": {}}, "work_of_adhesion_J_per_m2": 3.52, "work_to_part_J_per_m2": 3.52, "work_to_part_before_sides_relax_J_per_m2": 4.28, "work_to_part_by_PET_MAD_J_per_m2": 2.8, "given_back_as_sides_relax_J_per_m2": {"film": 0.08, "ceramic": 0.68}, "contact_angle_degrees": 92, "metal_surface_energy_J_per_m2": 3.64, "ceramic_surface_energy_mean_of_both_faces_J_per_m2": 1.93, "first_layer_above_highest_ceramic_atom_angstrom": 1.92, "first_layer_to_nearest_ceramic_atom": {"Os–Pd": {"least_angstrom": 2.56, "mean_angstrom": 2.75, "film_atoms": 13, "film_atoms_near_the_least": 11, "near_means_within_angstrom": 0.35}, "Os–Si": {"least_angstrom": 2.38, "mean_angstrom": 2.87, "film_atoms": 13, "film_atoms_near_the_least": 7, "near_means_within_angstrom": 0.35}}, "in_the_top_angstrom_of_a_cell_of_the_bare_face": "2 Pd and 2 Si", "area_angstrom2": 85.1, "film_principal_strains": [0.0507, -0.0347], "angle_as_laid_between_film_shortest_in_plane_bond_and_face_shortest_repeat_degrees": 10.5, "k_mesh": [4, 2, 1], "crystals": ["Pd₂Si is indexed in P-62m, with a = 6.460 Å, c = 3.479 Å, as DFT relaxed it. It started from the Crystallography Open Database's entry 9017376, which PET-MAD relaxed first."], "structure_relaxed_by_PET_MAD": {"cell_angstrom": [[-4.493, 5.801, 0.0], [-10.181, -5.801, 0.0], [0.0, 0.0, 27.472]], "elements": ["Pd", "Pd", "Pd", "Pd", "Pd", "Pd", "Si", "Si", "Pd", "Pd", "Si", "Si", "Si", "Si", "Pd", "Pd", "Pd", "Pd", "Pd", "Pd", "Pd", "Pd", "Pd", "Pd", "Si", "Si", "Pd", "Pd", "Si", "Si", "Si", "Si", "Pd", "Pd", "Pd", "Pd", "Pd", "Pd", "Pd", "Pd", "Pd", "Pd", "Si", "Si", "Pd", "Pd", "Si", "Si", "Si", "Si", "Pd", "Pd", "Pd", "Pd", "Os", "Os", "Os", "Os", "Os", "Os", "Os", "Os", "Os", "Os", "Os", "Os", "Os", "Os", "Os", "Os", "Os", "Os", "Os", "Os", "Os", "Os", "Os", "Os", "Os", "Os", "Os", "Os", "Os", "Os", "Os", "Os", "Os", "Os", "Os", "Os", "Os", "Os", "Os", "Os", "Os", "Os", "Os", "Os", "Os", "Os", "Os", "Os", "Os", "Os", "Os", "Os"], "positions_angstrom": [[-10.584, -0.358, 5.5], [-3.247, -0.358, 5.5], [-5.583, 1.277, 5.825], [-8.427, -4.524, 5.825], [-11.185, -4.386, 6.166], [-8.341, 1.415, 6.166], [-9.874, -2.426, 6.376], [-7.03, 3.374, 6.376], [-12.352, -1.913, 6.878], [-5.015, -1.913, 6.878], [-3.288, 1.673, 6.707], [-10.625, 1.673, 6.707], [-14.265, -0.186, 7.255], [-6.928, -0.186, 7.255], [-4.877, 3.381, 7.457], [-7.721, -2.42, 7.457], [-9.458, -0.333, 8.05], [-2.121, -0.333, 8.05], [-4.834, 0.491, 8.306], [-12.172, 0.491, 8.306], [-10.018, -3.676, 8.591], [-7.174, 2.124, 8.591], [-2.618, 2.236, 9.062], [-9.955, 2.236, 9.062], [-11.46, -1.576, 9.264], [-4.123, -1.576, 9.264], [-3.912, 4.584, 9.739], [-6.816, -1.08, 9.71], [-4.986, 2.427, 9.832], [-7.824, -3.355, 9.844], [-1.363, 0.493, 10.22], [-8.651, 0.599, 10.383], [-9.485, -1.735, 10.65], [-6.627, 4.057, 10.698], [-3.754, 0.55, 10.875], [-11.11, 0.576, 10.994], [-6.499, 1.26, 11.257], [-9.462, -4.664, 11.04], [-11.776, -3.231, 11.663], [-8.777, 2.482, 12.244], [-4.172, 2.289, 13.08], [-7.096, -2.643, 12.198], [-13.345, -1.305, 12.012], [-5.209, -1.201, 11.558], [-8.674, -0.213, 12.946], [-0.682, -0.861, 13.068], [-9.501, -2.513, 13.085], [-6.618, 2.707, 13.427], [-1.815, 1.306, 13.613], [-10.559, 1.223, 13.43], [-11.377, -1.064, 13.229], [-3.392, -0.796, 13.236], [-6.031, -0.154, 13.428], [-8.638, -4.707, 13.44], [-15.124, 0.491, 15.494], [-17.86, 0.928, 15.52], [-10.971, 2.336, 15.508], [-13.538, 2.846, 15.523], [-16.145, 3.211, 15.503], [-18.739, 3.686, 15.531], [-6.66, 4.126, 15.503], [-9.292, 4.507, 15.548], [-11.889, 4.943, 15.542], [-14.466, 5.42, 15.509], [-12.544, -0.046, 15.626], [-10.197, 7.31, 15.474], [-8.356, 1.882, 15.407], [-13.756, 1.177, 17.648], [-16.365, 1.578, 17.607], [-9.5, 2.907, 17.611], [-12.104, 3.398, 17.673], [-14.711, 3.828, 17.646], [-17.31, 4.223, 17.663], [-15.412, -1.068, 17.646], [-7.844, 5.16, 17.65], [-10.445, 5.635, 17.631], [-13.035, 6.092, 17.624], [-11.14, 0.724, 17.64], [-18.97, 2.074, 17.64], [-6.912, 2.493, 17.589], [-15.19, 0.546, 19.816], [-17.793, 0.992, 19.816], [-10.928, 2.331, 19.816], [-13.532, 2.777, 19.816], [-16.135, 3.223, 19.816], [-18.738, 3.669, 19.816], [-6.667, 4.116, 19.816], [-9.27, 4.562, 19.816], [-11.874, 5.008, 19.816], [-14.477, 5.454, 19.816], [-12.587, 0.1, 19.816], [-10.215, 7.239, 19.816], [-8.325, 1.884, 19.816], [-13.769, 1.141, 21.972], [-16.373, 1.587, 21.972], [-9.508, 2.926, 21.972], [-12.111, 3.372, 21.972], [-14.714, 3.818, 21.972], [-17.318, 4.264, 21.972], [-15.428, -1.09, 21.972], [-7.85, 5.157, 21.972], [-10.453, 5.603, 21.972], [-13.056, 6.049, 21.972], [-11.166, 0.695, 21.972], [-18.976, 2.033, 21.972], [-6.905, 2.479, 21.972]]}, "structure_relaxed_by_DFT": {"cell_angstrom": [[-4.493, 5.801, 0.0], [-10.181, -5.801, 0.0], [0.0, 0.0, 27.472]], "elements": ["Pd", "Pd", "Pd", "Pd", "Pd", "Pd", "Si", "Si", "Pd", "Pd", "Si", "Si", "Si", "Si", "Pd", "Pd", "Pd", "Pd", "Pd", "Pd", "Pd", "Pd", "Pd", "Pd", "Si", "Si", "Pd", "Pd", "Si", "Si", "Si", "Si", "Pd", "Pd", "Pd", "Pd", "Pd", "Pd", "Pd", "Pd", "Pd", "Pd", "Si", "Si", "Pd", "Pd", "Si", "Si", "Si", "Si", "Pd", "Pd", "Pd", "Pd", "Os", "Os", "Os", "Os", "Os", "Os", "Os", "Os", "Os", "Os", "Os", "Os", "Os", "Os", "Os", "Os", "Os", "Os", "Os", "Os", "Os", "Os", "Os", "Os", "Os", "Os", "Os", "Os", "Os", "Os", "Os", "Os", "Os", "Os", "Os", "Os", "Os", "Os", "Os", "Os", "Os", "Os", "Os", "Os", "Os", "Os", "Os", "Os", "Os", "Os", "Os", "Os"], "positions_angstrom": [[-10.584, -0.358, 5.5], [-3.247, -0.358, 5.5], [-5.583, 1.277, 5.825], [-8.427, -4.524, 5.825], [-11.185, -4.386, 6.166], [-8.341, 1.415, 6.166], [-9.874, -2.426, 6.376], [-7.03, 3.374, 6.376], [-12.352, -1.913, 6.878], [-5.015, -1.913, 6.878], [-3.288, 1.673, 6.707], [-10.625, 1.673, 6.707], [-14.265, -0.186, 7.255], [-6.928, -0.186, 7.255], [-4.877, 3.381, 7.457], [-7.721, -2.42, 7.457], [-9.458, -0.333, 8.05], [-2.121, -0.333, 8.05], [-4.834, 0.491, 8.306], [-12.172, 0.491, 8.306], [-10.018, -3.676, 8.591], [-7.174, 2.124, 8.591], [-2.618, 2.236, 9.062], [-9.955, 2.236, 9.062], [-11.46, -1.576, 9.264], [-4.123, -1.576, 9.264], [-3.943, 4.609, 9.71], [-6.9, -1.018, 9.645], [-4.987, 2.447, 9.806], [-7.863, -3.359, 9.834], [-1.346, 0.523, 10.19], [-8.652, 0.599, 10.338], [-9.499, -1.736, 10.691], [-6.601, 4.082, 10.664], [-3.715, 0.602, 10.872], [-11.118, 0.604, 10.975], [-6.464, 1.278, 11.257], [-9.475, -4.702, 11.085], [-11.783, -3.167, 11.64], [-8.767, 2.595, 11.934], [-4.211, 2.266, 13.082], [-7.068, -2.539, 12.077], [-13.328, -1.281, 11.987], [-5.259, -1.077, 11.438], [-8.651, -0.073, 12.891], [-0.662, -0.854, 13.034], [-9.451, -2.344, 13.176], [-6.673, 2.724, 13.35], [-1.836, 1.304, 13.535], [-10.446, 1.386, 13.333], [-11.373, -0.968, 13.19], [-3.411, -0.783, 13.178], [-6.036, -0.229, 13.392], [-8.417, -4.507, 13.397], [-15.163, 0.489, 15.438], [-17.893, 0.92, 15.458], [-11.016, 2.287, 15.458], [-13.579, 2.798, 15.501], [-16.187, 3.227, 15.424], [-18.794, 3.67, 15.458], [-6.71, 4.108, 15.437], [-9.33, 4.511, 15.497], [-11.934, 4.954, 15.486], [-14.505, 5.414, 15.463], [-12.604, -0.051, 15.548], [-10.235, 7.262, 15.433], [-8.4, 1.825, 15.369], [-13.806, 1.145, 17.582], [-16.408, 1.562, 17.544], [-9.537, 2.899, 17.535], [-12.148, 3.381, 17.597], [-14.76, 3.807, 17.57], [-17.354, 4.214, 17.576], [-15.456, -1.09, 17.569], [-7.88, 5.129, 17.574], [-10.49, 5.603, 17.552], [-13.08, 6.065, 17.56], [-11.198, 0.683, 17.569], [-19.012, 2.054, 17.564], [-6.948, 2.471, 17.527], [-15.236, 0.517, 19.694], [-17.839, 0.963, 19.694], [-10.974, 2.302, 19.694], [-13.578, 2.748, 19.694], [-16.181, 3.194, 19.694], [-18.784, 3.64, 19.694], [-6.713, 4.087, 19.694], [-9.316, 4.533, 19.694], [-11.919, 4.979, 19.694], [-14.523, 5.425, 19.694], [-12.633, 0.071, 19.694], [-10.261, 7.21, 19.694], [-8.371, 1.856, 19.694], [-13.815, 1.112, 21.85], [-16.419, 1.558, 21.85], [-9.554, 2.897, 21.85], [-12.157, 3.343, 21.85], [-14.76, 3.789, 21.85], [-17.364, 4.235, 21.85], [-15.474, -1.119, 21.85], [-7.896, 5.128, 21.85], [-10.499, 5.574, 21.85], [-13.102, 6.02, 21.85], [-11.212, 0.666, 21.85], [-19.022, 2.004, 21.85], [-6.95, 2.45, 21.85]]}, "run_times": ["search of a film's placings with PET-MAD (106 atoms): 148 s on 16 vCPUs (AMD EPYC).", "r²SCAN+rVV10 relaxation of a slab, 6 runs (52 to 106 atoms): 40 to 669 s each on 16 vCPUs (AMD EPYC, Intel Xeon)."]}